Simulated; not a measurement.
{"series": "MoCl5* → MoCl4* + Cl* on Mo(321)", "what_changes": "the layer that covers the face", "about": "These values are gathered from the members' own records, and the series may have further members that aren't given here. A pair of members is compared in the methods that have both. The methods disagree on it if two put it in opposite orders, each by more than any stated margin, and it's otherwise too close to tell if one is within that margin. Signs are counted likewise. A percentage is null where the mean size is within the margin. Agreement between methods doesn't show that they're right.", "quantities": [{"quantity": "the top above the free molecule, in eV", "methods_and_checks": ["Plane-wave PAW DFT. rev-vdW-DF2 made the structures and vibrations, from starts that learned potentials proposed, and r²SCAN+rVV10, optB88-vdW and RPBE are single points on those structures. optB88-vdW is close kin to rev-vdW-DF2, so their agreement shows little. RPBE has no dispersion, so it binds large fragments too weakly, to the slab and to each other. A star marks what is adsorbed. Energies are electronic, with no zero-point energy unless they say so. PET-MAD ran with D3 dispersion. A covered cell keeps its whole layer, and no barrier to getting through that is counted. Against 15 barriers of small molecules on Ru, Rh, Ir and NiAl, derived from measurements (three are those of functionals that match molecular beams, one of them RPBE), the mean absolute error was 0.41 eV (46% of the mean size) in rev-vdW-DF2, 0.50 (55%) in r²SCAN+rVV10, 0.35 (39%) in optB88-vdW and 0.16 (18%) in RPBE. On average rev-vdW-DF2 put the 7 from the gas 0.56 eV (77%) too low, the 5 splittings on the surface 0.29 eV (31%) too low and the 3 recombinations 0.28 eV (22%) too high. In rev-vdW-DF2, 29 differences between them of over 0.2 eV (0.87 on average) were 58% off, and 86% had the right sign. So rev-vdW-DF2 missed our pass mark (0.2 eV and 25%, with differences under 50% off and 85% right in sign). RPBE met it. Trends between faces are barely tested. No measured case had a halogen, a precursor or a large ligand, or was on Mo or a silicide. That check is of clean faces. Among spectators only two values were checked, water's binding among O on Ru and CO's barrier to burning among O on Rh (with 0.44 of a layer, against the measured 0.5), and the mean absolute error was 0.18 eV (20% of the mean size) in rev-vdW-DF2, 0.33 (37%) in r²SCAN+rVV10, 0.18 (21%) in optB88-vdW and 0.27 (30%) in RPBE. These are too few for a pass."], "members": [{"member": "none", "note": "The saddle's mode hardly changes the reacting Mo–Cl distance, so it's mainly another motion, such as a turn, a slide or an approach to the slab.", "rev-vdW-DF2": -7.03, "r²SCAN+rVV10": -7.65, "optB88-vdW": -6.9, "RPBE": -4.84}, {"member": "Al*, 6 in the cell, or 5.4 a nm²", "note": "Its own record lists doubts.", "rev-vdW-DF2": -4.82, "r²SCAN+rVV10": -5.23, "optB88-vdW": -4.81, "RPBE": -3.02}, {"member": "Si*, 6 in the cell, or 5.4 a nm²", "note": "Its own record lists doubts.", "rev-vdW-DF2": -4.19, "r²SCAN+rVV10": -4.48, "optB88-vdW": -4.13, "RPBE": -2.39}, {"member": "CH3*, 8 in the cell, or 7.2 a nm²", "note": "Its own record lists doubts. ", "rev-vdW-DF2": -2.53, "r²SCAN+rVV10": -2.75, "optB88-vdW": -2.29, "RPBE": 0.92}, {"member": "CO*, 8 in the cell, or 7.2 a nm²", "note": "Its own record lists doubts. ", "rev-vdW-DF2": -4.25, "r²SCAN+rVV10": -4.48, "optB88-vdW": -4.27, "RPBE": -1.74}, {"member": "Cl*, 8 in the cell, or 7.2 a nm²", "note": "In DFT a rough band between a minimum of the reactants and one of the products showed no saddle above both, so the top is the highest minimum on it. Its own record lists doubts. ", "rev-vdW-DF2": -2.67, "r²SCAN+rVV10": -3.01, "optB88-vdW": -2.25, "RPBE": 0.92}, {"member": "H*, 12 in the cell, or 10.8 a nm²", "note": "Its own record lists doubts. ", "rev-vdW-DF2": -5.18, "r²SCAN+rVV10": -5.6, "optB88-vdW": -4.86, "RPBE": -2.69}, {"member": "NH*, 12 in the cell, or 10.8 a nm²", "note": "Its own record lists doubts. ", "rev-vdW-DF2": -3.57, "r²SCAN+rVV10": -4.11, "optB88-vdW": -3.38, "RPBE": -0.95}, {"member": "O*, 12 in the cell, or 10.8 a nm²", "note": "On the lowest proposed path DFT found no saddle, and its start relaxed straight to the products. Its own record lists doubts. ", "r²SCAN+rVV10": -4.35, "optB88-vdW": -4.02, "RPBE": -1.47}, {"member": "B*, 18 in the cell, or 16.2 a nm²", "note": "Its own record lists doubts.", "rev-vdW-DF2": -4.04, "r²SCAN+rVV10": -4.09, "RPBE": -1.96}]}]}